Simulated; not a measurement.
{"formula": "SrCu2Ag3", "space_group": "P6/mmm", "property": "Bader charges", "method": {"name": "r²SCAN, with Bader's analysis of the density", "program": "our DFT code", "known_error": "In our tests on over 100 crystals, our DFT code's and VASP's mean charges of an element differed by 0.01 e in the median, and by about 0.3 e at most, in perchlorates, where our DFT code's match a calculation with all the electrons."}, "notes": ["A Bader charge is not an oxidation state: in a salt it's usually smaller, and in an alloy it also counts how the atoms share the space.", "Our own script averages the atoms' charges, and gives any maximum of the density on a bond between two like atoms of a non-metal or metalloid to those atoms.", "Electrons between the atoms, as in an electride, count as an atom's unless the density has a maximum there."], "values": {"mean_charges_e": {"Sr": 1.41, "Cu": -0.15, "Ag": -0.37}, "mean_basin_volumes_Å3": {"Sr": 19.6, "Cu": 16.1, "Ag": 21.4}}, "structure": {"cell": {"a": 5.638, "c": 4.208}, "sites": [["Sr", "1a", 0, 0, 0], ["Cu", "2c", "1/3", "2/3", 0], ["Ag", "3g", 0.5, 0, 0.5]], "relaxed_in": "r²SCAN", "starting_structure": "a calculated one from the Open Quantum Materials Database"}, "ground_state": {"method": "r²SCAN", "program": "our DFT code", "energy_above_hull_meV_per_atom": 73, "magnetic_order": "none"}, "run_times": {"this_property": ["Our DFT code, r²SCAN single point with Bader charges (6 atoms, 972 k-points): 17 s on 4 vCPUs (AMD EPYC)."]}}